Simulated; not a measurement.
{"formula": "InTaO4", "space_group": "P2/c", "property": "relaxed structure and ground state", "method": {"name": "r²SCAN+D4", "program": "dft", "in_general": "The crystal is relaxed with density functional theory in a plane-wave PAW code, using r²SCAN+D4, with spin. That is r²SCAN, a meta-GGA functional, with the D4 correction for dispersion forces. DFT starts from a learned potential's guess (PET-MAD or PET-OMat) where that lies near the starting structure, and from the starting structure too where the guess goes far. A few collinear magnetic orders are tried wherever a moment survives, and the relaxation keeps the starting symmetry unless such an order lowers it. All this is at 0 K, for perfectly ordered crystals, without zero-point energy, spin–orbit coupling or a Hubbard U. D4 adds an attraction between pairs of atoms, whose strength goes by their elements, their numbers of neighbours and their estimated charges, and a term for triples. For many elements the pairs' strength can change abruptly with the number of neighbours, which put steps of up to 40 meV per atom in the energies of their measured crystals as we scaled the cells. Such steps turned up with Be, Na, Mg, K, Ca, Cr, Mn, Fe, Co, Ni, Rb, Sr, Tc, Ru, Pd, In, Sn, Cs, Ba, Eu, Re, Os, Tl and Pb, though seldom with some of them. Smaller ones, of up to about 7 meV per atom, also turned up with some of the other elements, most often Mo and W."}, "notes": ["The dispersion term of r²SCAN+D4 can change abruptly with an atom's number of neighbours. As we scaled measured crystals' cells, this put steps of up to 8 meV per atom in the energies of some with In. We didn't check this crystal or its elements' references for such a step. One could make its cell and energy wrong."], "structure": {"cell": {"a": 4.835, "b": 5.785, "c": 5.158, "beta": 91.3}, "sites": [["In", "2e", 0, 0.1776, 0.25], ["Ta", "2f", 0.5, 0.6737, 0.25], ["O", "4g", 0.2405, 0.1195, 0.599], ["O", "4g", 0.2852, 0.3974, 0.0631]], "relaxed_in": "r²SCAN+D4", "starting_structure": "a measured one from the Crystallography Open Database", "before_relaxation": {"space_group": "P2/c", "cell": {"a": 4.83, "b": 5.775, "c": 5.157, "beta": 91.43}, "sites": [["In", "2e", 0, 0.1784, 0.25], ["Ta", "2f", 0.5, 0.674, 0.25], ["O", "4g", 0.2398, 0.1191, 0.5986], ["O", "4g", 0.2848, 0.397, 0.0632]]}}, "values": {"volume_Å3_per_atom": 12.02, "density_g_per_cm3": 8.28, "formation_energy_eV_per_atom": -2.677, "band_gap_eV": 4.29, "least_direct_gap_eV": 4.48, "magnetic_order": "none"}, "measured": ["Measured at an unlisted temperature: a = 4.830 Å, b = 5.775 Å, c = 5.157 Å and β = 91.43° (Malingowski et al., Inorganic Chemistry, 2012; COD 4329321). The relaxed volume is 0.3% larger. In the measured cell, the relaxed fractional coordinates put every atom within 0.01 Å of its measured place."], "notes_on_the_results": {"notes": ["Relaxed InTaO₄: space group P2/c, 12 atoms in the primitive cell, 12.02 Å³ per atom, 8.28 g/cm³", "Neighbours: In has 6 O (2 at 2.12, 2 at 2.15 and 2 at 2.23 Å) [InO₆ octahedron, angles 79 to 106°]. Ta has 6 O (2 at 1.89, 2 at 1.98 and 2 at 2.13 Å) [TaO₆ octahedron, uneven bonds, angles 75 to 101°]. O1 has 1 Ta at 1.89 Å and 2 In at 2.15 and 2.23 Å. O2 has 2 Ta at 1.98 and 2.13 Å and 1 In at 2.12 Å. The shortest Ta–Ta distance is 3.27 Å, In–In 3.30 Å and In–Ta 3.60 Å.", "Formation energy: −2.677 eV per atom, from fcc In (space group Fm-3m, not its usual form), bcc Ta (space group Im-3m) and O₂ molecules.", "Magnetism: no moments survive from a start with parallel spins.", "Band gap (r²SCAN+D4): 4.29 eV, indirect, from a point near k = (0.32, 0, −0.26) to a point near k = (0.13, 0, 0.45). The least direct gap is 4.48 eV, at a point near k = (0.09, 0, 0.4). Here k is in the reciprocal axes of the conventional cell."]}, "run_times": {"this_calculation": ["r²SCAN+D4 single point, 2 runs (12 atoms): 15 s (72 k-points, spin-polarised) and 32 s (256 k-points) on 4 vCPUs.", "r²SCAN+D4 relaxation (12 atoms, 72 k-points, 5 steps): 15 s on 4 vCPUs (AMD EPYC).", "r²SCAN+D4 single point with band energies (12 atoms, 72 k-points, bands at 149 k-points): 4 s on 16 vCPUs (AMD EPYC).", "r²SCAN+D4 single point with band energies, 2 runs (12 atoms, 72 k-points): 10 s (bands at 20 k-points) and 22 s (bands at 21 k-points) on 4 vCPUs (Intel Xeon).", "Together these used 7.3 vCPU-minutes."]}}